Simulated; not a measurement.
{"title": "HF splitting its H–F bond over TiF and O, with H₂O as the proton's relay, on fluorinated anatase TiO₂(001), with 4.7 terminal F per nm²", "sort": "a cation's further halogenation", "process": "chemical etching, by neutral molecules or atoms in a vacuum, with no ions, light or solvent", "equation": "*TiF + *O + HF(g) + H₂O(g) → *TiF–F + *O–H + H₂O(g)", "notation": "A star marks an atom that is bound to the rest of the solid, a dot a dangling bond, and (g) one molecule or atom in the gas. A cation is written with every halogen that touches it, shared ones included, and without its other anions, so that isn't its valence.", "surface": "fluorinated anatase TiO₂(001), with 4.7 terminal F per nm².", "molecules": ["HF, hydrogen fluoride", "H₂O, water"], "series": [{"series": "A molecule parts over two of the surface's atoms (the etchant: HF; the surface: fluorinated anatase TiO₂(001), with 4.7 terminal F per nm²; the site: 1; the cation's halogens: F; the atoms to which its halves are drawn: Ti and O)", "what_changes": "the proton's relay", "here": "H₂O"}, {"series": "A molecule parts over two of the surface's atoms (the etchant: HF; the proton's relay: H₂O; the cation's halogens: F; the atoms to which its halves are drawn: a cation and O)", "what_changes": "the surface and its site", "here": "fluorinated anatase TiO₂(001), with 4.7 terminal F per nm²; site 1, Ti and O"}], "method": {"slab": "The slab was cut from the bulk crystal, with 4 trilayers, of which the lowest 2 are held. In every third row of its Ti–O–Ti bridges each O was exchanged for two F, at places that were sought with the learned potential PET-MAD and ranked in r²SCAN+rVV10. Its back has the same ending, which is held too. For this record DFT relaxed all but the 57 held atoms of the slab's 114 (Ti₃₆O₆₆F₁₂), in a periodic cell of 11.33 by 11.33 Å at 90° (1.28 nm²) that is 25 Å high.", "dft": "Plane-wave PAW DFT, with a cutoff of 570 eV (around which the plane waves fade out), a 2×2 mesh of k-points shifted from Γ by 0.5 and 0.5 of a step, Gaussian smearing of 0.01 eV and a dipole correction. Each gas is one molecule in a box, at the same cutoff. Structures were converged on r²SCAN+rVV10's own forces, to 0.03 eV/Å unless a doubt says otherwise, by our optimiser, in which a learned potential only chooses the next point. Each energy is then a single point with a search for lower electronic states, magnetic ones included. The values in HSE06-D3(BJ), rev-vdW-DF2, RPBE and ωB97M-V are such single points on r²SCAN+rVV10's structures, and not those methods' own minima or saddles. RPBE has no dispersion term, so can put a state that dispersion binds, as it does a large adsorbed molecule, far too high.", "search": "Paths were searched with the potential PET-MAD (PET-MAD-S 1.6, learned from r²SCAN without spin), with D3(BJ) added. From 4 choices of reacting atoms it relaxed 179 poses with the bonds half made, tried to climb from 26 of them to saddles, and drove the bonds from 16 other starts, and found 16 paths, repeats included. 3 of the lowest paths were then tried in DFT. The record gives one that runs downhill from the gas if there is one, and otherwise the lowest, preferring those without side reactions. Each saddle has a negative curvature in DFT, and was followed down on both sides. A lower path, or another reaction altogether, may exist. Any barrier between the gas and the path's start wasn't searched for in DFT. Beside those counts, a second search from 40 new starts, with another learned potential, offered DFT no further path. The lowest product was also sought by a second search, from new starts.", "zero_point_terms": "They are harmonic, from the vibrations of 12 atoms at and around the reacting bonds, with all the others held.", "warnings": "The optimiser's points go through the program's interface for dynamics, which can warn of a trajectory's energy whenever the search jumps to an unrelated structure. A real change of electronic state at a given structure shows against its single point, and is then listed as a doubt."}, "known_errors": ["This sort of step hasn't been checked against measurements. Where 17 saddles from the same search were set against experiments, mostly for small molecules on silicon and metals, r²SCAN+rVV10's energy from the gas was off by 0.38 eV on average (70% of their mean size), and too low in 16.", "In a random 44 steps with a whole barrier, a harder search from another seed moved that by a mean 0.04 eV (3%), and lowered no highest saddle by over 0.05 eV, but in two it found only a barrier 0.3 or 0.5 eV (5 or 48%) higher. Of eight with a partial or stray path, it lowered one by 1.05 eV (75% of those barriers' mean). Of 11 with no barrier, it gave a saddle in one. ", "Energies are electronic ones, extrapolated to no smearing, with no zero-point, thermal or entropy terms and no spin–orbit coupling. They hold for this slab and coverage, and the slab's size wasn't varied for this case."], "doubts": ["Some of these results are doubtful; see the notes after them."], "reacting_bonds": {"mechanism_searched": "The molecule's F goes to Ti. Its H goes to O. The proton goes by way of H₂O, which takes it and gives up one of its own.", "site_and_mechanism": "over two bonded atoms", "bonds_to_form": ["Ti97–F115", "O117–H116", "O108–H118"], "bonds_to_break": ["F115–H116", "O117–H118"], "bonds_free_to_break_or_stay": ["Ti97–O108"]}, "outcome": "One saddle was found on the path. The step's largest rise is from the path's end to the products apart.", "values": [{"quantity": "barrier, for a later part of the step", "definition": "The energy of the saddle less that of the path's start.", "eV": {"r²SCAN+rVV10": 0.03, "HSE06-D3(BJ)": 0.06, "rev-vdW-DF2": 0.04, "RPBE": 0.11, "ωB97M-V": 0.03}, "agreement": "The slab's 4 methods with dispersion span 0.03 eV.", "zero_point_term_to_add_eV": {"r²SCAN+rVV10": 0.01}}, {"quantity": "saddle's energy from the gas, for a later part of the step", "definition": "The energy of the saddle less that of the reactants apart. It's negative where the saddle lies below the gas's level.", "eV": {"r²SCAN+rVV10": -1.44, "HSE06-D3(BJ)": -1.05, "rev-vdW-DF2": -1.16, "RPBE": -0.11, "ωB97M-V": -1.21}, "agreement": "The slab's 4 methods with dispersion agree on the sign, and span 0.39 eV, or 27% of r²SCAN+rVV10's value. RPBE, without dispersion, has the same sign as r²SCAN+rVV10.", "zero_point_term_to_add_eV": {"r²SCAN+rVV10": 0.17}}, {"quantity": "reverse barrier, for a part of the step", "definition": "The energy of the saddle less that of the path's end.", "eV": {"r²SCAN+rVV10": 0.38, "HSE06-D3(BJ)": 0.45, "rev-vdW-DF2": 0.35, "RPBE": 0.52, "ωB97M-V": 0.46}, "agreement": "The slab's 4 methods with dispersion span 0.11 eV, or 29% of r²SCAN+rVV10's value.", "zero_point_term_to_add_eV": {"r²SCAN+rVV10": -0.01}}, {"quantity": "largest rise", "definition": "Each method's own largest rise from one state to a later one, between the reactants and the products, among the states that it calculated. In r²SCAN+rVV10 it's from the path's end to the products apart.", "eV": {"r²SCAN+rVV10": 0.76, "HSE06-D3(BJ)": 0.7, "rev-vdW-DF2": 0.68, "RPBE": 0.31, "ωB97M-V": 0.68}, "agreement": "The slab's 4 methods with dispersion span 0.08 eV, or 11% of r²SCAN+rVV10's value.", "zero_point_term_to_add_eV": {"r²SCAN+rVV10": -0.11}}, {"quantity": "reaction energy", "definition": "The energy of the products apart less that of the reactants apart. It's negative where the step releases energy. The surface after was relaxed from this path's end, and may not be in its lowest form.", "eV": {"r²SCAN+rVV10": -1.06, "HSE06-D3(BJ)": -0.8, "rev-vdW-DF2": -0.82, "RPBE": -0.31, "ωB97M-V": -1.0}, "agreement": "The slab's 4 methods with dispersion agree on the sign, and span 0.26 eV, or 25% of r²SCAN+rVV10's value. RPBE, without dispersion, has the same sign as r²SCAN+rVV10.", "zero_point_term_to_add_eV": {"r²SCAN+rVV10": 0.07}}, {"quantity": "reaction energy before anything leaves", "definition": "The energy of the path's end less that of the reactants apart.", "eV": {"r²SCAN+rVV10": -1.82, "HSE06-D3(BJ)": -1.49, "rev-vdW-DF2": -1.5, "RPBE": -0.62, "ωB97M-V": -1.68}, "agreement": "The slab's 4 methods with dispersion agree on the sign, and span 0.33 eV, or 18% of r²SCAN+rVV10's value. RPBE, without dispersion, has the same sign as r²SCAN+rVV10.", "zero_point_term_to_add_eV": {"r²SCAN+rVV10": 0.18}}, {"quantity": "desorption energy of what leaves", "definition": "The energy of the products apart less that of the path's end. It includes the surface's relaxation afterwards, and no barrier to it was searched for.", "eV": {"r²SCAN+rVV10": 0.76, "HSE06-D3(BJ)": 0.7, "rev-vdW-DF2": 0.68, "RPBE": 0.31, "ωB97M-V": 0.68}, "agreement": "The slab's 4 methods with dispersion agree on the sign, and span 0.08 eV, or 11% of r²SCAN+rVV10's value. RPBE, without dispersion, has the same sign as r²SCAN+rVV10.", "zero_point_term_to_add_eV": {"r²SCAN+rVV10": -0.11}}], "notes": ["A separate search over sites and conformers found no product of this equation alone that lies more than 0.05 eV below this path's."], "states": {"about": "All of these are r²SCAN+rVV10's, unless a key names another method. An atom's number is its place in the cell, and a bonded neighbour is any atom within about 1.3 times the sum of the covalent radii, which at a saddle can be a mere contact. Energies count from the surface before the step, with any arriving gas far away. An imaginary wavenumber is from DFT's curvature along a direction that the optimiser's model gave, so its size is a lower limit. Stiff vibrations are the harmonic ones above 1300 cm⁻¹, of the atoms around the reacting bonds alone. A slab's gap and edges are those of the whole thin slab at its k-points, surface states and underside included, so they aren't the material's own. Those points omit Γ, so they can overstate even the slab's gap, and serve only to compare states. Where a molecule has no bound empty level, its LUMO is a state of its box. The dipole is the whole cell's, and is positive where its positive end is on top.", "in_order": [{"state": "the surface before the step", "is": "a minimum", "lengths_Å": {"Ti97–O108": 1.79}, "bonded_neighbours_Å": {"Ti97": "F109 1.74, O108 1.79, O88 1.95, O89 1.95, O80 2.02", "O108": "Ti97 1.79, Ti95 1.82"}, "bader_charges_e": {"Ti97": 2.35, "O108": -1.08}, "gap_eV": {"r²SCAN+rVV10": 3.14, "HSE06-D3(BJ)": 4.29}, "band_edges_from_the_vacuum_eV": {"r²SCAN+rVV10": {"highest_filled": -8.92, "lowest_empty": -5.79}, "HSE06-D3(BJ)": {"highest_filled": -9.75, "lowest_empty": -5.46}}, "dipole_e_Å": -0.01, "angles_deg": {"Ti97–O108–Ti95": 137}}, {"state": "the first arriving gas", "is": "a molecule of HF", "lengths_Å": {"F115–H116": 0.92}, "stiff_vibrations_per_cm": [4095], "bonded_neighbours_Å": {"F115": "H116 0.92", "H116": "F115 0.92"}, "bader_charges_e": {"F115": -0.72, "H116": 0.72}, "homo_lumo_gap_eV": {"r²SCAN+rVV10": 9.73, "HSE06-D3(BJ)": 10.74}}, {"state": "the second arriving gas", "is": "a molecule of H₂O", "lengths_Å": {"O117–H118": 0.96}, "stiff_vibrations_per_cm": [1643, 3811, 3912], "bonded_neighbours_Å": {"O117": "H118 0.96, H119 0.96", "H118": "O117 0.96"}, "bader_charges_e": {"O117": -1.14, "H118": 0.57}, "homo_lumo_gap_eV": {"r²SCAN+rVV10": 7.22, "HSE06-D3(BJ)": 7.97}}, {"state": "the path's start", "is": "a minimum", "energy_eV": -1.48, "lengths_Å": {"Ti97–F115": 1.93, "O117–H116": 1.11, "O108–H118": 2.79, "F115–H116": 1.26, "O117–H118": 0.97, "Ti97–O108": 1.86}, "stiff_vibrations_per_cm": [1354, 1632, 1696, 1742, 3135, 3680], "bonded_neighbours_Å": {"Ti97": "O108 1.86, O89 1.92, O88 1.99, O80 2.00, F115 1.93, F109 1.98", "O108": "Ti95 1.86, Ti97 1.86", "F115": "H116 1.26, Ti97 1.93", "H116": "O117 1.11, F115 1.26", "O117": "H118 0.97, H119 1.00, H116 1.11", "H118": "O117 0.97"}, "bader_charges_e": {"Ti97": 2.42, "O108": -1.13, "F115": -0.71, "H116": 0.7, "O117": -1.19, "H118": 0.64, "sum over the atoms from the gas": 0.11}, "gap_eV": {"r²SCAN+rVV10": 2.96, "HSE06-D3(BJ)": 4.09}, "dipole_e_Å": 0.43, "other_bonds_since_the_reactants": "Ti102–F109 formed"}, {"state": "the saddle", "is": "a saddle", "energy_eV": -1.44, "lengths_Å": {"Ti97–F115": 1.88, "O117–H116": 1.04, "O108–H118": 1.79, "F115–H116": 1.41, "O117–H118": 1.0, "Ti97–O108": 1.95}, "angles_deg": {"H116–F115–Ti97": 111, "O108–Ti97–F115": 87, "F115–H116–O117": 155, "H118–O117–H116": 97, "O117–H118–O108": 145, "Ti97–O108–H118": 99}, "imaginary_wavenumber_per_cm": 73, "stiff_vibrations_per_cm": [1381, 1641, 1708, 2532, 3063, 3172], "bonded_neighbours_Å": {"Ti97": "F115 1.88, F109 1.94, O89 1.91, O108 1.95, O88 1.98, O80 2.02", "O108": "Ti95 1.85, Ti97 1.95", "F115": "Ti97 1.88", "H116": "O117 1.04", "O117": "H118 1.00, H119 1.00, H116 1.04", "H118": "O117 1.00"}, "bader_charges_e": {"Ti97": 2.43, "O108": -1.18, "F115": -0.69, "H116": 0.69, "O117": -1.21, "H118": 0.65}, "gap_eV": {"r²SCAN+rVV10": 2.98, "HSE06-D3(BJ)": 4.12}, "dipole_e_Å": 0.38, "other_bonds_since_the_reactants": "Ti102–F109 formed"}, {"state": "the path's end", "is": "a minimum", "energy_eV": -1.82, "lengths_Å": {"Ti97–F115": 1.78, "O117–H116": 0.97, "O108–H118": 1.02, "F115–H116": 2.25, "O117–H118": 1.57, "Ti97–O108": 2.09}, "stiff_vibrations_per_cm": [1633, 2756, 3704, 3807], "bonded_neighbours_Å": {"Ti97": "F115 1.78, F109 1.91, O89 1.91, O88 1.95, O80 2.08, O108 2.09", "O108": "H118 1.02, Ti95 1.93, Ti97 2.09", "F115": "Ti97 1.78", "H116": "O117 0.97", "O117": "H116 0.97, H119 0.97", "H118": "O108 1.02"}, "bader_charges_e": {"Ti97": 2.44, "O108": -1.25, "F115": -0.62, "H116": 0.62, "O117": -1.18, "H118": 0.65}, "gap_eV": {"r²SCAN+rVV10": 3.07, "HSE06-D3(BJ)": 4.22}, "dipole_e_Å": 0.2, "other_bonds_since_the_reactants": "Ti102–F109 formed"}, {"state": "the surface after the step", "is": "a minimum", "lengths_Å": {"Ti97–F115": 1.77, "O108–H118": 0.97, "Ti97–O108": 2.16}, "stiff_vibrations_per_cm": [3771], "bonded_neighbours_Å": {"Ti97": "F115 1.77, F109 1.88, O88 1.92, O89 1.92, O80 2.08, O108 2.16", "O108": "H118 0.97, Ti95 1.95, Ti97 2.16", "F115": "Ti97 1.77", "H118": "O108 0.97"}, "bader_charges_e": {"Ti97": 2.43, "O108": -1.23, "F115": -0.61, "H118": 0.62}, "gap_eV": {"r²SCAN+rVV10": 3.09, "HSE06-D3(BJ)": 4.24}, "band_edges_from_the_vacuum_eV": {"r²SCAN+rVV10": {"highest_filled": -8.67, "lowest_empty": -5.57}, "HSE06-D3(BJ)": {"highest_filled": -9.49, "lowest_empty": -5.24}}, "dipole_e_Å": 0.14, "other_bonds_since_the_reactants": "Ti102–F109 formed"}, {"state": "the leaving gas", "is": "a molecule of H₂O", "lengths_Å": {"O117–H116": 0.96}, "stiff_vibrations_per_cm": [1642, 3812, 3914], "bonded_neighbours_Å": {"H116": "O117 0.96", "O117": "H119 0.96, H116 0.96"}, "bader_charges_e": {"H116": 0.57, "O117": -1.14}, "homo_lumo_gap_eV": {"r²SCAN+rVV10": 7.22, "HSE06-D3(BJ)": 7.97}}]}, "structures": {"about": "Positions in Å of the reacting groups and the atoms that hold them, with the vacuum along +z. The minima and saddles are r²SCAN+rVV10's. The slab is periodic in its plane, so two bonded atoms may be printed a cell apart.", "the path's start": "O80 11.32 9.49 12.67; O88 9.40 9.46 14.26; O89 13.22 9.52 14.27; Ti95 11.33 13.11 14.46; Ti97 11.34 9.54 14.67; O108 11.26 11.36 15.07; F109 11.35 7.56 14.57; F115 11.16 9.19 16.55; H116 10.23 9.82 17.11; O117 9.32 10.32 17.48; H118 9.19 11.11 16.92; H119 8.56 9.72 17.21", "the saddle": "O80 11.32 9.49 12.66; O88 9.41 9.45 14.26; O89 13.21 9.58 14.27; Ti95 11.32 13.08 14.47; Ti97 11.35 9.49 14.68; O108 11.16 11.37 15.16; F109 11.36 7.56 14.52; F115 11.32 9.11 16.52; H116 10.38 9.93 17.19; O117 9.65 10.67 17.25; H118 9.94 11.20 16.45; H119 8.80 10.19 17.03", "the path's end": "O80 11.32 9.46 12.64; O88 9.44 9.53 14.25; O89 13.17 9.58 14.27; Ti95 11.33 13.19 14.46; Ti97 11.33 9.41 14.72; O108 11.24 11.43 15.25; F109 11.34 7.52 14.48; F115 11.23 9.12 16.47; H116 9.82 10.43 17.65; O117 9.64 11.30 17.28; H118 10.61 11.40 16.05; H119 8.73 11.27 16.96"}, "notes_on_the_results": {"doubts": ["The spacing of the opened rows is this cell's, and the slab leaves out the real clean face's reconstruction.", "At the path's start F115–H116 parted already. No saddle was located for that, and one may lie higher.", "One of the potential's lowest adsorbed complexes reacted as DFT relaxed it, by this step or another, so there may be a way with no barrier.", "By the path's start F109 has already moved by over 1 Å, with Ti102–F109 formed. No saddle was located for that, and one may lie higher."]}, "run_times": ["search for the step's paths with the learned potential PET-MAD and D3(BJ) (119 atoms): 10,638 s on 16 vCPUs (AMD EPYC).", "starts for a second search with the learned potential PET-MAD and D3(BJ) (119 atoms): 690 s on 8 vCPUs (AMD EPYC).", "searches for saddles and their ends with a learned potential, and not DFT (119 atoms): 199 s on one shared H100.", "r²SCAN+rVV10 relaxation, with the learned potential PET-MAD choosing the steps, 7 runs (114 to 119 atoms): 129 to 796 s each on 16 vCPUs (AMD EPYC 9755, Intel Xeon, Intel Xeon 6975P-C).", "r²SCAN+rVV10 single point, with a search for lower electronic states, 10 runs (114 to 119 atoms): 216 to 1,106 s each on 16 vCPUs (AMD EPYC, Intel Xeon).", "r²SCAN+rVV10 relaxation of a molecule in the DFT code, with the learned potential PET-MAD choosing the steps, 3 runs (2 to 3 atoms): 11 to 23 s each on 8 vCPUs (AMD EPYC, Intel Xeon).", "r²SCAN+rVV10 single point of a molecule in the DFT code, with a search for lower electronic states, 3 runs (2 to 3 atoms): 12 to 32 s each on 8 vCPUs (AMD EPYC, Intel Xeon).", "r²SCAN+rVV10 search for saddles and their ends in the DFT code, with the learned potential PET-MAD choosing the steps (119 atoms): 2,382 s on 16 vCPUs (Intel Xeon 6975P-C).", "search for the lowest product with the learned potential PET-MAD and D3(BJ), 2 runs (116 to 119 atoms): 337 to 382 s each on 16 vCPUs (AMD EPYC, Intel Xeon).", "first guesses at the step's saddles with the learned potential PET-MAD and D3(BJ) (116 atoms): 589 s on 16 vCPUs (AMD EPYC).", "relaxations with a learned potential, and not DFT (116 atoms): 49 s on one shared H100.", "checks of the proposed structures with the learned potential PET-MAD and D3(BJ) (116 atoms): 30 s on 8 vCPUs (AMD EPYC).", "rev-vdW-DF2 single point of a molecule in the DFT code, with a search for lower electronic states, 3 runs (2 to 3 atoms): 9 to 13 s each on 8 vCPUs (AMD EPYC).", "RPBE single point of a molecule in the DFT code, with a search for lower electronic states, 3 runs (2 to 3 atoms): 6 to 7 s each on 8 vCPUs (AMD EPYC).", "HSE06-D3(BJ) single point of a molecule in the DFT code, with a search for lower electronic states, 3 runs (2 to 3 atoms): 12 to 13 s each on 8 vCPUs (AMD EPYC, Intel Xeon).", "ωB97M-V single point of a molecule in the DFT code, with a search for lower electronic states, 3 runs (2 to 3 atoms): 30 to 38 s each on 8 vCPUs (AMD EPYC).", "rev-vdW-DF2 single point, with a search for lower electronic states (114 atoms): 136 s on 16 vCPUs (AMD EPYC).", "RPBE single point, with a search for lower electronic states (114 atoms): 120 s on 16 vCPUs (AMD EPYC).", "HSE06-D3(BJ) single point, with a search for lower electronic states (114 atoms): 1,104 s on 16 vCPUs (AMD EPYC).", "a run of the DFT code that needed more memory, 2 runs (114 to 116 atoms): 1,428 to 3,121 s each on 16 vCPUs (Intel Xeon, Intel Xeon 6975P-C).", "ωB97M-V single point, with a search for lower electronic states (114 atoms): 3,265 s on 32 vCPUs (Intel Xeon).", "rev-vdW-DF2 single points on 4 structures in the DFT code, with a search for lower electronic states (119 atoms): 658 s on 16 vCPUs (AMD EPYC).", "RPBE single points on 4 structures in the DFT code, with a search for lower electronic states (119 atoms): 526 s on 16 vCPUs (AMD EPYC).", "HSE06-D3(BJ) single points on 4 structures in the DFT code, with a search for lower electronic states (119 atoms): 5,459 s on 16 vCPUs (AMD EPYC).", "ωB97M-V single points on 4 structures in the DFT code, with a search for lower electronic states (119 atoms): 436 s on one H100.", "r²SCAN+rVV10 force constants by finite differences in the DFT code, 5 runs (114 to 119 atoms): 975 to 2,472 s each on 16 vCPUs (AMD EPYC, Intel Xeon).", "r²SCAN+rVV10 force constants by finite differences in the DFT code, 3 runs (2 to 3 atoms): 25 to 40 s each on 8 vCPUs (AMD EPYC)."]}